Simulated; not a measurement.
{"formula": "Gd2(C2O4)(HPO3)2·4H2O", "space_group": "P-1", "property": "orbital make-up of the electronic states", "method": {"name": "r²SCAN, with Löwdin's projections of the states", "program": "our DFT code", "known_error": "In our tests on 61 crystals, our DFT code and VASP agreed within 0.05 eV on a centre and 1 point on a share nine times in ten, but another choice of orbitals often changes a share by 10 to 60% of itself, and typically moves a centre by 0.1 eV, or by 0.3 for an early metal's d and 0.7 for a metal's p."}, "notes": ["Our DFT code projects the states on free atoms' orbitals, made orthogonal by Löwdin's method, and our own script averages over energy, so counts and shares are approximate.", "A shell's centre is the mean energy of the middle 80% of its filled states, over all its element's atoms, and its marks are the means around their 10% and 90% points. Its count includes its share of the bonds, so a formally empty shell has one too.", "r²SCAN puts Gd's filled 4f states about 3 eV too high, and its empty ones too low.", "Energies are from the valence-band top, and states are counted down to −12 eV. A shell may have gaps between its marks, so its centre is a mean and needn't be a level. Weight in a distant band can pull a mark far out, and the centre too.", "The shares of the highest filled and the lowest empty state are means over any states that are degenerate with them. Those within 0.3 eV can differ, since a flatter band nearby can outweigh that state.", "The rest of the states lies in shells that aren't named, such as most elements' outer s, or in no orbital, as between the atoms. Most metals' empty p shells aren't projected on, so their neighbours' counts and shares take in part of that weight.", "The d shell of Gd is wide enough to take in part of the neighbours' states, so its weight in the filled states can be too high.", "These states are calculated without spin–orbit coupling, which would split Gd 4f.", "The remaining notes are on the crystal's structure and ground state.", "The gap in r²SCAN is typically 20 to 30% too narrow, by our tests.", "r²SCAN can choose the wrong magnetic order, or give one to a crystal that really has none."], "caution": "Some of these results are doubtful; see the notes after them.", "structure": {"cell": {"a": 6.531, "b": 6.924, "c": 7.572, "alpha": 110.36, "beta": 94.65, "gamma": 90.61}, "sites": [["Gd", "2i", 0.1273, 0.223, 0.4349], ["H", "2i", 0.1699, 0.5172, 0.8251], ["H", "2i", 0.281, 0.3264, 0.86], ["H", "2i", 0.3887, 0.7119, 0.2992], ["H", "2i", 0.5519, 0.1563, 0.9348], ["H", "2i", 0.5378, 0.7628, 0.8717], ["C", "2i", 0.0664, 0.9096, 0.0011], ["P", "2i", 0.3306, 0.7474, 0.4808], ["O", "2i", 0.0605, 0.7582, 0.8492], ["O", "2i", 0.1702, 0.9276, 0.1524], ["O", "2i", 0.1805, 0.5709, 0.4701], ["O", "2i", 0.2011, 0.9412, 0.5379], ["O", "2i", 0.2025, 0.3724, 0.7666], ["O", "2i", 0.4308, 0.2163, 0.9951], ["O", "2i", 0.4745, 0.2329, 0.3899]], "relaxed_in": "r²SCAN", "starting_structure": "a measured one from the Crystallography Open Database"}, "values": {"filled_shells": {"Gd 5d": {"electrons_per_atom": 1.1, "centre_eV": -3.34, "lower_mark_eV": -6.6, "upper_mark_eV": -1.0}, "Gd 4f": {"electrons_per_atom": 7.1, "centre_eV": -2.19, "lower_mark_eV": -2.5, "upper_mark_eV": -1.7}, "H 1s": {"electrons_per_atom": 0.5, "centre_eV": -5.4, "lower_mark_eV": -7.8, "upper_mark_eV": -1.0}, "C 2p": {"electrons_per_atom": 1.8, "centre_eV": -6.09, "lower_mark_eV": -10.4, "upper_mark_eV": -2.4}, "P 3p": {"electrons_per_atom": 1.4, "centre_eV": -4.99, "lower_mark_eV": -7.0, "upper_mark_eV": -3.1}, "O 2p": {"electrons_per_atom": 4.9, "centre_eV": -2.78, "lower_mark_eV": -6.6, "upper_mark_eV": -0.6}}, "shares_within_0.3_eV_of_the_valence_band_top_percent": {"O 2p": 84, "C 2p": 6, "H 1s": 1, "Gd 4f": 1, "Gd 5d": 1, "the rest": 6}, "shares_within_0.3_eV_of_the_conduction_band_bottom_percent": {"C 2p": 45, "O 2p": 43, "Gd 5d": 4, "Gd 4f": 3, "H 1s": 1, "the rest": 4}, "shares_of_the_highest_filled_state_percent": {"O 2p": 80, "C 2p": 8, "H 1s": 2, "Gd 4f": 1, "Gd 5d": 1, "the rest": 7}, "shares_of_the_lowest_empty_state_percent": {"C 2p": 45, "O 2p": 43, "Gd 5d": 4, "Gd 4f": 2, "H 1s": 1, "the rest": 4}}, "ground_state": {"method": "r²SCAN", "program": "our DFT code", "energy_above_hull_meV_per_atom": 110, "magnetic_order": "antiferromagnetic", "kind_of_order_is_decided_in_this_method": false}, "notes_on_the_results": {"notes": ["What a shell has below the lowest energy that is counted, as in the 2s bands of N, O and F, is left out, so its count can be short. That limit may run through a band here, so the marks and centres of C 2p may depend on it.", "The remaining notes are on the crystal's structure and ground state.", "The magnetic order is undecided, since the lowest states are too close to rank with confidence."]}, "run_times": {"this_property": ["Our DFT code, r²SCAN single point with density of states (30 atoms, 4×4×4 k-mesh, 648-point k-mesh for the density of states, spin-polarised): 4.8 min on 16 vCPUs (AMD EPYC)."]}}